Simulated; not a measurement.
{"formula": "YSn5", "space_group": "Pmmn", "property": "Bader charges", "method": {"name": "r²SCAN, with Bader's analysis of the density", "program": "our DFT code", "known_error": "In our tests on over 100 crystals, our DFT code's and VASP's mean charges of an element differed by 0.01 e in the median, and by about 0.3 e at most, in perchlorates, where our DFT code's match a calculation with all the electrons."}, "notes": ["A Bader charge is not an oxidation state: in a salt it's usually smaller, and in an alloy it also counts how the atoms share the space.", "Our own script averages the atoms' charges, and gives any maximum of the density on a bond between two like atoms of a non-metal or metalloid to those atoms.", "Electrons between the atoms, as in an electride, count as an atom's unless the density has a maximum there.", "The values leave out spin–orbit coupling.", "The remaining notes are on the crystal's structure and ground state.", "r²SCAN puts grey tin, the reference for Sn, about 0.1 eV per atom too far below white tin, the metal (against the real difference in Mehl et al., arXiv:2010.07168). So a metal's formation energy can be about 0.1 eV too high for each Sn atom, as our fit to measured intermetallics also finds, with a wide scatter. That changes its energy above the hull only where elemental Sn is a competing phase."], "structure": {"origin_choice": 2, "cell": {"a": 4.254, "b": 11.328, "c": 6.569}, "sites": [["Y", "2a", 0.25, 0.25, 0.0965], ["Sn", "2a", 0.25, 0.25, 0.6128], ["Sn", "4e", 0.25, 0.5659, 0.1426], ["Sn", "4e", 0.25, 0.604, 0.62]], "relaxed_in": "r²SCAN", "starting_structure": "a calculated one from the Alexandria database"}, "values": {"mean_charges_e": {"Y": 1.53, "Sn": -0.31}, "mean_basin_volumes_Å3": {"Y": 17.5, "Sn": 28.1}}, "ground_state": {"method": "r²SCAN", "program": "our DFT code", "energy_above_hull_meV_per_atom": 132, "magnetic_order": "none"}, "run_times": {"this_property": ["Our DFT code, r²SCAN single point with Bader charges (12 atoms, 288 k-points): 19 s on 16 vCPUs (Intel Xeon)."]}}